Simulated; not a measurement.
{"formula": "Y2Ir4CuP3", "space_group": "P-4m2", "property": "optical response and colour of a metal", "method": {"name": "r²SCAN", "program": "dft", "known_error": "In our tests on 21 metals, its reflectance near 633 nm missed the measured one by 4 percentage points in the median, but by 19 to 28 in copper, TiN and AuAl₂, and in an earlier test by 38 in VN."}, "notes": ["The spectrum is that of independent particles, without local fields or spin–orbit coupling. The free electrons' damping isn't calculated, but taken as 0.1 eV. The transitions between bands are smeared by 0.1 eV, and their lifetimes, which would smooth peaks and dips, are left out.", "A reflectance is a flat surface's at normal incidence, and the colour is that of its mirror reflection in daylight. They and ε are means over polarisations. The film is free-standing and has that mean ε, and the sunlight is AM1.5G. The sphere is far smaller than the wavelength, and a value for a range is a mean over photon energy.", "The lowest plasmon is taken as the first energy at which ε₁ rises through zero with an ε₂ under 2, or under 5 if that zero is sharp. The strongest peak of energy loss can lie far higher. Over 8 eV ε₁ often grazes zero, so the plasmon can be many eV wide, and another zero could have counted. Its energy hasn't been tested against measurement."], "structure": {"cell": {"a": 4.041, "c": 9.8}, "sites": [["Y", "2g", 0, 0.5, 0.2563], ["Ir", "1a", 0, 0, 0], ["Ir", "1b", 0.5, 0.5, 0], ["Ir", "2g", 0, 0.5, 0.6336], ["Cu", "1c", 0.5, 0.5, 0.5], ["P", "1d", 0, 0, 0.5], ["P", "2g", 0, 0.5, 0.8623]], "relaxed_in": "r²SCAN", "starting_structure": "a calculated one from the Alexandria database"}, "values": {"unscreened_plasma_energy_of_free_electrons_eV": 3.3, "least_unscreened_plasma_energy_over_polarisations_eV": 2.29, "polarisation_of_plasmon_and_onset": "across c", "lowest_plasmon_eV": 19.67, "interband_onset_eV": null, "reflectance_percent": {"450 nm": 49, "550 nm": 49, "633 nm": 47, "650 nm": 47}, "permittivity_at_633_nm": {"ε1": 8.9, "ε2": 18}, "interband_ε2": {"0.5 eV": 14, "0.75 eV": 21, "1 eV": 23, "1.25 eV": 27, "1.5 eV": 23, "2 eV": 19, "3 eV": 13, "5 eV": 9.5}, "colour_CIELAB": {"L*": 75, "a*": 0, "b*": 1, "C*": 1}, "sunlight_absorbed_by_an_opaque_piece_percent": 50, "daylight_through_a_10_nm_film_percent": 24, "width_of_hyperbolic_range_eV": 0.0, "absorption_of_a_small_sphere_in_water_um2_per_um3": {"400 to 700 nm": 13, "700 to 1350 nm": 4.8}, "mean_interband_ε2_from_800_to_2500_nm": 23}, "ground_state": {"method": "r²SCAN", "program": "dft", "energy_above_hull_meV_per_atom": 58, "magnetic_order": "none"}, "notes_on_the_results": {"notes": ["The free electrons' plasma energy is 3.30 eV (3.7 across c and 2.3 along c). The plasmon is given for light polarised across c, where the crystal conducts best. That polarisation's ε₁ first rises through zero at 0.67 eV, but with an ε₂ of 20 that is too damped to count as a plasmon. The lowest zero that is sharp, or has little loss, is the plasmon at 19.67 eV.", "Up to 8 eV, the mean ε₂ of the transitions between bands has a local peak of 29 at 1.3 eV. For light polarised across c, the ε₂ of the transitions between bands is already over 1 at 0.3 eV, the lowest energy that is looked at, so no onset is given. A clear window, in which it stays under 1 just above the plasmon, is looked for only where the plasmon lies under 5 eV.", "At 633 nm, depending on the polarisation, it reflects 45% across c and 53% along c, a contrast of 8 points.", "The absorption of a small sphere of it in water has no strong, clear peak between 0.5 and 5 eV, but rises to 47 μm² per μm³ by 5 eV. The sphere's plasmon needs ε₁ near −3.5 and a small ε₂.", "From 4.66 eV to 5.13 eV, ε₁ is negative for one polarisation and positive for another, and that is the widest of several such stretches. But to count as hyperbolic it has to be larger in size than ε₂ in both, and no such range is 0.05 eV wide. Within that stretch it comes nearest at 4.84 eV, where ε is 1.5 + 10i across c and −0.66 + 9.4i along c."]}, "run_times": {"this_property": ["r²SCAN single point with independent-particle optics (10 atoms, 384 k-points, 192-point k-mesh for the optics, 144 bands, k·p interpolation between the k-points): 66 s on 4 vCPUs (AMD EPYC)."]}}